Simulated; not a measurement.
{"formula": "InAl4Sb5", "space_group": "Imm2", "property": "large polarons", "method": {"name": "r²SCAN+rVV10, by Fröhlich's model and Feynman's solution of it, from the band masses, the Born charges and the vibrations at Γ, with the response to a field in r²SCAN", "program": "dft", "known_error": "In our tests on six simple semiconductors and halides, the electrons' coupling lay within 20% of the value that follows from measurements in five (listed by Devreese, arXiv:cond-mat/0004497) and was half of it in CuCl (whose measured phonon we took from memory), and holes, edges of d or f bands and compounds of Pb, Bi or Po weren't tested."}, "notes": ["Spin–orbit coupling is left out. Where an edge is made of the levels of In or Sb, other than s levels, it can change that carrier's mass severalfold, and the other values change with the mass.", "Masses are in electron masses, at the polar phonons' energy from each band edge, and α is the Fröhlich coupling. The model leaves out short-range forces, which can trap a carrier whatever its α.", "Here k is in the reciprocal vectors of the cell that is given.", "The remaining notes are on the crystal's structure and ground state.", "The gap in r²SCAN+rVV10 is typically 20 to 30% too narrow, by our tests.", "With spin–orbit coupling a gap in r²SCAN+rVV10 is usually too narrow, so it needn't be nearer the real one than the gap without."], "caution": "Some of these results are doubtful; see the notes after them.", "structure": {"cell": {"a": 4.402, "b": 22.027, "c": 6.228}, "sites": [["In", "2a", 0, 0, 0], ["Al", "4d", 0, 0.2022, 0.0002], ["Al", "4d", 0, 0.3975, 0.9989], ["Sb", "2b", 0, 0.5, 0.2243], ["Sb", "4d", 0, 0.1053, 0.2563], ["Sb", "4d", 0, 0.3, 0.2546]], "relaxed_in": "r²SCAN+rVV10", "starting_structure": "a calculated one, made by putting other elements into a structure from the Materials Project or the Crystallography Open Database and relaxing it with the learned potential PET-OMat"}, "values": {"electron_frohlich_coupling": null, "electron_polaron_binding_meV": null, "electron_polaron_mass_m_e": null, "hole_frohlich_coupling": 0.148, "hole_polaron_binding_meV": 4.9, "hole_polaron_mass_m_e": 0.3, "mean_longitudinal_polar_phonon_meV": 33}, "ground_state": {"method": "r²SCAN+rVV10", "program": "dft", "energy_above_hull_meV_per_atom": 3, "magnetic_order": "none"}, "notes_on_the_results": {"notes": ["ε∞ is 10.84 and ε₀ is 12.3, and 1/ε∞ − 1/ε₀, as a mean over directions, is 0.0110. The longitudinal polar modes that screen most lie between 22 and 41 meV.", "Electrons, at a point near k = (0.42, 0, 0): the conductivity mass is 0.32, and α uses ⟨√m⟩² = 0.31. Summed over the polar modes, α is 0.13, and with a mean phonon of 33 meV the length √(ħ/2mω) is 19.4 Å. The polaron is bound by 4.2 meV, and its mass is 0.33. None of these numbers for the electrons counts as a value, since in r²SCAN+rVV10 another valley at a point near k = (0, 1, 0.14), or a flat stretch of the band, lies within 0.05 eV of their edge, and the model leaves that out.", "Holes, at Γ: the conductivity mass is 0.29, and α uses ⟨√m⟩² = 0.42. Summed over the polar modes, α is 0.15, and with a mean phonon of 33 meV the length √(ħ/2mω) is 16.6 Å. The polaron is bound by 4.9 meV, and its mass is 0.30. With the band's anisotropy, the coupling adds to the polaron's mass, to first order, as α = 0.24 would in a round band. By direction and band, the masses run from about 0.076 to 22 or more, so one mass stands for them only roughly.", "Each band within 0.12 eV of an edge is calculated out to 0.4 Å⁻¹ from it, and interpolated smoothly between the calculated directions. The conductivity mass is from the carriers' mean squared speed in those bands, by Boltzmann's weights. Their kT is set to two fifths of the phonons' energy, so that a parabolic band's current would be carried at that energy.", "For the coupling and the range of masses, a band is taken as a parabola in each direction, which understates α and the polaron's mass where it flattens further out. Where it doesn't reach the phonons' energy, the parabola is fitted where it comes nearest to that, and is rough. In the coupling, a split-off band counts by its Boltzmann factor at 300 K, or is left out if it's over 0.04 eV away and flat in some direction. A polaron's mass is the conductivity mass times the factor that Feynman's whole solution gives for the ellipsoid that best fits its band.", "With so narrow a calculated gap, ε∞ and a light band's mass can be far off, and the polarons' values with them."]}, "run_times": {"this_property": ["r²SCAN+rVV10 finite-difference Γ-point phonons with their ground state (10 atoms, 80 k-points): 6.8 min on 16 vCPUs (Intel Xeon).", "r²SCAN DFPT permittivity and Born charges with their ground state (10 atoms, 80 k-points, 1,152-point k-mesh for the field's response in a reduced basis): 11 min on 16 vCPUs (AMD EPYC).", "r²SCAN+rVV10 single point with band energies, 2 runs (10 atoms, 25 k-points): 9 s (bands at 56 k-points) and 19 s (bands at 99 k-points) on 16 vCPUs (AMD EPYC).", "r²SCAN+rVV10 single point with band energies, 4 runs (10 atoms, 25 k-points): from 23 s (bands at 15 k-points) to 3.1 min (bands at 169 k-points) on 4 vCPUs, summing to 4.5 min.", "Together these used 5.2 vCPU-hours."]}}